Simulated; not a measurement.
{"material": "amorphous SiO₂/largely crystalline HfO₂ with an oxide layer of 75% U and 25% Yb", "family": "dipole layers between amorphous silica and largely crystalline hafnia", "design": {"dopant": "U", "codopant": "Yb", "share": 25}, "added_cations_1e14_per_cm2": {"U": 5.44, "Yb": 1.81}, "method": "Learned potentials made this structure. NEP89 quenched the two films, and PET-MAD relaxed them, and then, with every mass set to 25 u, melted the middle of the stack at 5000 K, held it at 3200 K for 4.5 ps, cooled it to 1400 K in 9 ps and then to 100 K, and relaxed it. r²SCAN in VASP at 420 eV (PAW, Γ point, dipole correction) then relaxed it for up to 12 steps, towards 0.12 eV/Å. Atoms tagged 0 stayed where the potentials put them, and those tagged 2 moved as one body. A threshold shift is the vacuum step of a blank, which is the same stack with a layer of HfO₂, less this stack's. The learned potential is poor for open 4f shells, so it melted Lu in place of Yb, and only the DFT relaxation tells the two apart. There Yb is trivalent, with its 4f electrons held in the core, so their levels are left out of the gap. Our DFT code has no PAW file of Eu, Gd or Yb with 4f in the core, so VASP calculated these cells. The undoped ones are our DFT code's.", "check_against_measurements": "This method missed its check: for six elements, differences between mean shifts were 0.32 V off, where 0.25 was allowed and predicting no change gives 0.44. That supports a large change's direction, and not its size. The other quantities are unchecked. No measured shift was compared for U. No measured shift was compared for Yb.", "limits": "There is no silicon channel, gate metal or fixed charge, and the layer was put at the interface by hand. The potentials have no explicit long-range electrostatics. PET-MAD's energies favour large dipoles more than r²SCAN's do, so it probably exaggerates differences between layers. The slab's free faces can set its gap. The melt's height is fixed by an assumed volume for each oxide, which the added thickness mostly repeats.", "note": "This is one small glass. Its step scatters from glass to glass by 0.6 to 1.2 V, depending on the layer, so only the mean of many is a prediction. A state's shares are of its weight inside VASP's PAW spheres, and another division would give other shares.", "zero_of_the_shifts": "The blank only adds HfO₂ to HfO₂, which should shift nothing, yet its vacuum step lies 0.26 ± 0.05 V from that of the stack with no layer, for an unknown cause. So the zero of these shifts is unsure by about that much, and those from the blank were mostly more negative than the measured ones. This layer's mean shift is negative from the blank and positive from the stack with no layer, so the calculation doesn't show which way it moves a threshold.", "threshold_shift_of_all_cells_V": {"mean": -0.079, "standard_error": 0.065, "cells": 127, "mean_from_the_stack_with_no_layer": 0.186}, "r2SCAN": {"vacuum_step_hafnia_less_silica_eV": -3.426, "slab_gap_eV": 0.82, "highest_filled_state_shares": {"Si": 0.01, "O": 0.92, "Hf": 0.0, "Yb": 0.07, "U": 0.0}, "lowest_empty_state_shares": {"Si": 0.0, "O": 0.05, "Hf": 0.01, "Yb": 0.0, "U": 0.94}, "threshold_shift_V": 1.121, "largest_force_left_eV_per_angstrom": 0.261, "dopants": {"U": {"effective_coordination_number": 4.82, "oxygen_bond_angstrom": 2.042, "share_of_its_oxygens_on_Si": 0.27, "share_of_its_oxygens_on_Hf": 0.42}, "Yb": {"effective_coordination_number": 4.61, "oxygen_bond_angstrom": 2.157, "share_of_its_oxygens_on_Si": 0.6, "share_of_its_oxygens_on_Hf": 0.3}}, "Si_O_Si_bridges": 40, "oxygens_on_one_Si": 16, "O_O_bonds": 0}, "structure_from_the_learned_potentials": {"cell_angstrom": [10.5, 10.5, 30.0], "elements": "Si O Si Si Si O O Si O O Si O O O O O Si O Si O O O O Si O Si Si O O O O Si O O O Si Si Si O O O Si Si Si Si O Si O O O O O O Si O O Si O O O O O O O O O Si O O Si O O Hf Hf O O O O Hf O Hf O O O O O O O Hf O O O O Hf Hf O O O Hf Hf O O Hf Hf O O O Hf O O O O O O O Hf Hf O Hf O O O O O O O O Hf O Hf O Hf Hf O O Hf O Hf O Hf O Hf Hf O O O O O O O O O O O Yb O O U O O O U O U U O U U O O Yb O O", "tags": "00010100000110000111010101100011010000111011011010101100001101001110101121222121112211121121222212212221221122112221221111221112121121122122111111111111111111111111111111111", "positions_angstrom": [[4.517, 4.554, 6.058], [3.075, 4.313, 6.751], [4.161, 9.939, 6.075], [8.766, 4.135, 11.63], [8.043, 7.101, 6.141], [4.407, 0.782, 10.018], [4.951, 3.144, 5.402], [3.866, 0.668, 8.556], [1.1, 3.578, 8.418], [8.564, 9.489, 8.507], [5.426, 1.963, 6.419], [2.106, 7.575, 19.25], [1.214, 3.145, 14.63], [9.339, 2.092, 8.146], [1.422, 2.11, 6.311], [8.844, 5.83, 5.544], [1.598, 0.598, 6.892], [6.336, 7.502, 11.904], [5.15, 2.389, 15.239], [8.615, 8.794, 13.391], [9.036, 8.365, 6.203], [7.801, 2.939, 12.133], [6.899, 2.22, 6.984], [5.417, 5.064, 16.96], [2.257, 0.732, 8.37], [6.996, 6.624, 10.724], [8.949, 8.879, 9.929], [7.51, 6.721, 7.638], [4.508, 1.939, 7.772], [8.569, 0.456, 6.25], [3.16, 5.744, 15.38], [1.028, 8.832, 11.362], [5.689, 4.797, 7.165], [8.576, 2.755, 14.867], [2.621, 10.382, 5.856], [6.006, 6.187, 7.937], [9.541, 4.578, 6.26], [8.461, 1.982, 6.765], [8.555, 7.662, 15.693], [5.918, 6.188, 9.559], [0.028, 8.572, 10.096], [9.264, 9.726, 7.039], [7.748, 2.178, 13.544], [7.87, 8.78, 14.801], [1.624, 3.633, 6.865], [5.18, 1.078, 16.142], [9.13, 10.043, 12.504], [5.227, 0.574, 5.604], [7.729, 5.308, 11.269], [0.638, 4.596, 6.001], [2.351, 1.953, 12.458], [5.017, 7.252, 7.216], [0.23, 9.884, 12.366], [5.46, 8.291, 13.014], [9.304, 4.631, 7.893], [4.519, 5.859, 5.067], [5.155, 7.275, 5.59], [0.322, 10.137, 7.084], [2.615, 4.592, 12.938], [2.583, 0.218, 16.273], [6.736, 7.377, 5.206], [9.668, 3.673, 10.342], [4.384, 8.617, 5.169], [4.37, 9.854, 7.715], [1.027, 5.708, 16.91], [3.687, 2.626, 14.571], [2.497, 3.079, 13.538], [8.979, 3.137, 5.743], [6.262, 8.447, 14.493], [10.008, 3.449, 8.778], [4.971, 9.766, 12.765], [2.116, 10.164, 19.258], [3.649, 2.794, 23.413], [1.904, 6.286, 20.797], [8.892, 1.383, 22.927], [3.651, 1.422, 24.887], [1.901, 3.912, 23.11], [3.728, 10.454, 21.12], [0.15, 2.798, 23.408], [8.562, 7.473, 19.07], [5.361, 1.21, 20.75], [4.08, 5.222, 17.89], [5.397, 1.384, 22.927], [3.646, 6.682, 24.858], [10.242, 0.72, 15.565], [2.415, 9.424, 10.959], [7.216, 7.727, 21.276], [1.904, 9.169, 23.099], [5.414, 6.317, 20.901], [7.19, 2.486, 21.224], [7.149, 4.242, 24.931], [0.103, 7.71, 21.021], [3.646, 4.24, 24.933], [0.152, 8.052, 23.379], [5.397, 5.39, 24.497], [8.898, 3.909, 23.116], [9.038, 4.865, 19.235], [3.655, 9.478, 24.917], [8.902, 0.128, 24.505], [7.687, 6.779, 17.212], [5.397, 3.91, 23.121], [0.151, 4.242, 24.926], [7.152, 8.049, 23.383], [3.462, 3.662, 19.231], [0.148, 6.682, 24.851], [5.395, 6.637, 22.905], [3.566, 2.493, 21.173], [8.898, 6.32, 20.74], [5.406, 9.167, 23.102], [1.901, 6.642, 22.901], [6.659, 4.98, 18.068], [0.135, 10.419, 20.847], [7.146, 1.424, 24.888], [0.153, 9.48, 24.917], [0.151, 1.423, 24.878], [8.813, 1.021, 20.852], [3.653, 8.05, 23.38], [7.146, 6.682, 24.859], [7.34, 3.594, 19.397], [7.473, 2.062, 17.526], [9.654, 4.468, 12.945], [3.741, 8.38, 17.391], [8.893, 6.638, 22.902], [7.156, 9.479, 24.922], [8.721, 5.163, 16.208], [3.785, 5.187, 20.716], [0.118, 0.488, 17.935], [1.901, 5.39, 24.49], [0.372, 8.324, 17.505], [7.146, 2.796, 23.414], [8.677, 10.151, 19.2], [7.007, 8.984, 19.565], [8.899, 5.39, 24.492], [0.096, 2.989, 17.04], [5.383, 2.787, 19.358], [5.404, 0.128, 24.506], [1.905, 1.386, 22.925], [0.148, 3.707, 19.714], [8.901, 9.167, 23.1], [1.904, 0.128, 24.503], [1.298, 7.412, 12.157], [1.977, 1.065, 20.843], [3.742, 8.962, 19.638], [3.601, 7.725, 21.308], [2.134, 7.968, 15.176], [9.03, 2.36, 19.387], [5.368, 7.629, 19.455], [6.846, 8.646, 17.555], [7.054, 5.154, 20.78], [1.767, 4.88, 19.288], [5.321, 10.26, 19.148], [8.551, 0.82, 13.258], [8.166, 7.509, 10.1], [4.232, 7.26, 13.264], [5.37, 9.562, 16.347], [6.211, 2.141, 14.008], [1.768, 2.34, 19.289], [10.052, 4.425, 15.044], [0.184, 2.448, 21.332], [7.678, 10.188, 15.629], [0.139, 5.18, 21.164], [0.172, 9.19, 19.134], [0.479, 6.053, 14.451], [1.667, 1.709, 16.719], [8.86, 1.202, 16.678], [8.479, 9.962, 11.033], [2.379, 6.551, 13.697], [2.407, 6.92, 17.021], [5.522, 3.773, 16.013], [7.033, 10.49, 21.049], [3.544, 0.389, 11.77], [5.9, 6.451, 16.298], [3.12, 2.883, 17.323]]}, "structure_after_r2SCAN": {"cell_angstrom": [10.5, 10.5, 30.0], "elements": "Si O Si Si Si O O Si O O Si O O O O O Si O Si O O O O Si O Si Si O O O O Si O O O Si Si Si O O O Si Si Si Si O Si O O O O O O Si O O Si O O O O O O O O O Si O O Si O O Hf Hf O O O O Hf O Hf O O O O O O O Hf O O O O Hf Hf O O O Hf Hf O O Hf Hf O O O Hf O O O O O O O Hf Hf O Hf O O O O O O O O Hf O Hf O Hf Hf O O Hf O Hf O Hf O Hf Hf O O O O O O O O O O O Yb O O U O O O U O U U O U U O O Yb O O", "tags": "00010100000110000111010101100011010000111011011010101100001101001110101121222121112211121121222212212221221122112221221111221112121121122122111111111111111111111111111111111", "positions_angstrom": [[4.517, 4.554, 6.058], [3.075, 4.313, 6.751], [4.161, 9.939, 6.075], [8.699, 3.869, 11.625], [8.043, 7.101, 6.141], [4.297, 0.678, 10.071], [4.951, 3.144, 5.402], [3.866, 0.668, 8.556], [1.1, 3.578, 8.418], [8.564, 9.489, 8.507], [5.426, 1.963, 6.419], [1.695, 6.351, 19.123], [0.994, 2.433, 14.682], [9.339, 2.092, 8.146], [1.422, 2.11, 6.311], [8.844, 5.83, 5.544], [1.598, 0.598, 6.892], [6.18, 7.116, 11.962], [4.846, 1.579, 14.908], [8.218, 8.328, 13.405], [9.036, 8.365, 6.203], [7.804, 2.569, 12.05], [6.899, 2.22, 6.984], [5.009, 4.067, 16.912], [2.257, 0.732, 8.37], [6.942, 6.397, 10.74], [8.834, 8.745, 9.901], [7.51, 6.721, 7.638], [4.508, 1.939, 7.772], [8.569, 0.456, 6.25], [2.926, 5.012, 15.253], [0.83, 8.487, 11.459], [5.689, 4.797, 7.165], [8.36, 2.344, 14.819], [2.621, 10.382, 5.856], [6.006, 6.187, 7.937], [9.541, 4.578, 6.26], [8.461, 1.982, 6.765], [8.025, 6.743, 15.468], [5.894, 6.03, 9.549], [-0.096, 8.398, 10.125], [9.264, 9.726, 7.039], [7.591, 1.792, 13.434], [7.448, 8.057, 14.781], [1.624, 3.633, 6.865], [4.925, 0.187, 15.669], [8.855, 9.58, 12.601], [5.227, 0.574, 5.604], [7.683, 5.074, 11.315], [0.638, 4.596, 6.001], [1.727, 1.482, 12.21], [5.017, 7.252, 7.216], [-0.054, 9.34, 12.567], [5.169, 7.897, 12.944], [9.304, 4.631, 7.893], [4.519, 5.859, 5.067], [5.155, 7.275, 5.59], [0.322, 10.137, 7.084], [2.164, 4.028, 12.975], [2.597, -0.813, 16.625], [6.736, 7.377, 5.206], [9.664, 3.584, 10.359], [4.384, 8.617, 5.169], [4.37, 9.854, 7.715], [0.869, 4.418, 16.868], [3.48, 1.778, 14.028], [2.083, 2.435, 13.406], [8.979, 3.137, 5.743], [5.816, 7.899, 14.521], [10.008, 3.449, 8.778], [4.823, 9.4, 12.675], [1.642, 8.934, 19.211], [3.219, 1.547, 23.294], [1.461, 5.066, 20.691], [8.462, 0.136, 22.809], [3.221, 0.174, 24.768], [1.471, 2.664, 22.992], [3.32, 9.263, 20.995], [-0.28, 1.55, 23.289], [8.126, 6.314, 18.964], [4.936, 0.044, 20.63], [3.663, 4.189, 17.845], [4.967, 0.136, 22.808], [3.216, 5.434, 24.739], [10.041, 0.092, 15.398], [2.252, 9.084, 11.21], [6.804, 6.522, 21.175], [1.474, 7.921, 22.98], [5.01, 5.135, 20.79], [6.76, 1.282, 21.105], [6.719, 2.995, 24.813], [-0.312, 6.496, 20.896], [3.216, 2.992, 24.814], [-0.278, 6.804, 23.26], [4.967, 4.142, 24.378], [8.468, 2.662, 22.997], [8.604, 3.647, 19.178], [3.225, 8.23, 24.798], [8.472, -1.12, 24.386], [7.249, 5.838, 17.024], [4.967, 2.662, 23.002], [-0.279, 2.995, 24.807], [6.722, 6.801, 23.264], [3.08, 2.529, 19.151], [-0.282, 5.434, 24.732], [4.965, 5.389, 22.786], [3.149, 1.291, 21.078], [8.455, 5.108, 20.627], [4.976, 7.919, 22.983], [1.471, 5.394, 22.782], [6.258, 3.943, 17.996], [-0.278, 9.224, 20.767], [6.716, 0.176, 24.77], [-0.277, 8.232, 24.798], [-0.279, 0.176, 24.759], [8.389, -0.175, 20.747], [3.223, 6.802, 23.262], [6.716, 5.435, 24.741], [6.912, 2.441, 19.254], [7.093, 1.309, 17.293], [9.539, 4.096, 13.025], [3.378, 7.298, 17.449], [8.463, 5.391, 22.783], [6.726, 8.231, 24.804], [8.7, 4.445, 16.399], [3.392, 4.004, 20.605], [-0.254, -0.722, 17.704], [1.471, 4.142, 24.371], [-0.048, 7.064, 17.402], [6.716, 1.548, 23.295], [8.331, 8.923, 19.195], [6.594, 7.814, 19.462], [8.469, 4.142, 24.373], [-0.266, 1.916, 17.243], [4.968, 1.627, 19.251], [4.974, -1.12, 24.387], [1.475, 0.138, 22.807], [-0.295, 2.494, 19.573], [8.471, 7.919, 22.981], [1.474, -1.12, 24.384], [1.017, 6.968, 12.133], [1.556, -0.161, 20.76], [3.307, 7.757, 19.553], [3.155, 6.509, 21.199], [2.11, 7.303, 15.165], [8.567, 1.129, 19.264], [4.972, 6.516, 19.402], [6.429, 7.654, 17.466], [6.621, 3.964, 20.687], [1.354, 3.621, 19.27], [4.858, 9.153, 18.965], [8.308, 0.356, 13.412], [8.055, 7.367, 10.136], [3.894, 6.868, 13.011], [4.8, 8.834, 16.551], [6.036, 1.7, 13.783], [1.433, 1.101, 19.174], [9.976, 3.861, 15.071], [-0.23, 1.228, 21.195], [7.53, 9.364, 15.786], [-0.308, 3.984, 21.042], [-0.272, 7.972, 19.04], [0.315, 5.626, 14.688], [1.331, 0.535, 16.918], [8.561, 0.547, 16.424], [8.318, 9.724, 11.098], [2.137, 6.041, 13.567], [2.066, 5.894, 16.879], [5.007, 2.831, 15.916], [6.578, 9.304, 20.901], [3.383, 0.166, 11.781], [5.504, 5.42, 16.189], [2.782, 1.806, 17.21]]}, "run_times": ["melt and quench of 2 cells with the learned potential PET-MAD, 64 runs (173 atoms): 2,969 to 5,810 s each on 4 vCPUs (AMD EPYC, Intel Xeon).", "r²SCAN relaxation in VASP, 127 runs (173 atoms): 1,730 to 6,597 s each on 16 vCPUs (AMD EPYC, Intel Xeon).", "HSE06 single point in VASP, 4 runs (173 atoms): 1,782 to 3,195 s each on 16 vCPUs (AMD EPYC, Intel Xeon).", "r²SCAN relaxation in VASP, with no result as it passed its time limit: 24,004 s on 16 vCPUs (Intel Xeon)."]}